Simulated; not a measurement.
{"formula": "Cu2SeF", "space_group": "C2/m", "property": "band gap", "method": {"name": "HSE06, without phonons or spin–orbit coupling", "program": "dft", "known_error": "In our tests HSE06 closed several narrow gaps, of up to 0.3 eV, and an optical one of 0.75 eV. A zero can also be false where the real crystal has a lower symmetry."}, "notes": ["The calculation keeps the crystal's symmetry, so it could miss a gap that needs orbitals or charges to order, or atoms to pair."], "structure": {"cell": {"a": 12.494, "b": 4.096, "c": 5.086, "beta": 113.21}, "sites": [["Cu", "4i", 0.1254, 0, 0.377], ["Cu", "4i", 0.3094, 0, 0.0201], ["Se", "4i", 0.095, 0, 0.8419], ["F", "4i", 0.3286, 0, 0.5885]], "relaxed_in": "r²SCAN", "starting_structure": "a calculated one from the Alexandria database"}, "values": {"band_gap_eV": 0.0}, "ground_state": {"method": "r²SCAN", "program": "dft", "energy_above_hull_meV_per_atom": 101, "band_gap_eV": 0.0, "magnetic_order": "none"}, "run_times": {"this_property": ["HSE06 single point with band energies (8 atoms, 128 k-points, bands at 7 k-points): 22 s on 16 vCPUs (AMD EPYC).", "HSE06 single point (8 atoms, 128 k-points): 22 s on 16 vCPUs (AMD EPYC).", "Together these used 12 vCPU-minutes."]}}